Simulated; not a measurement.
{"step": "Ru(PhEt)(chd)* → Ru(cyclo[CH2CHCHCHCHCH])(PhEt)* + H*", "covered_by": "O*, 12 in the cell, or 7.5 a nm²", "abbreviations": {"PhEt": "ethylbenzene, C8H10", "chd": "1,3-cyclohexadiene, C6H8"}, "face": "Ru(0001)", "about": "Part of a network of reactions for the thermal atomic layer deposition of Ru on itself. The slab was cut from the crystal at rev-vdW-DF2's lattice (a = 2.711, c = 4.276 Å), and is 6.4 Å thick, with its lowest 50% of atoms held. In rev-vdW-DF2's tests of this slab with Cl, CO and an adatom, a finer k-mesh than the energies' moved an energy of adsorption by up to 0.01 eV (0.5%), a wider cell (where the site was the same) by 0.01 eV (0.6%), and more held layers by 0.07 eV (3.3%), where the percentages are of those energies' mean size.", "method": "Plane-wave PAW DFT in our DFT code. rev-vdW-DF2 made the structures and vibrations, from starts that learned potentials proposed, and r²SCAN+rVV10, optB88-vdW and RPBE are single points on those structures. optB88-vdW is close kin to rev-vdW-DF2, so their agreement shows little. RPBE has no dispersion, so it binds large fragments too weakly, to the slab and to each other. A star marks what is adsorbed. Energies are electronic, with no zero-point energy unless they say so. PET-MAD ran with D3 dispersion. The slab is Ru100, with its lowest 50 atoms held, in a cell of 1.59 nm² by 27.5 Å, with a dipole correction. Its k-mesh is 2×2 shifted for structures and 3×3 shifted for energies, which are extrapolated from a Gaussian smearing of 0.2 eV. Each energy had a search for lower electronic states. rev-vdW-DF2's also tested for a magnet, and the other methods have spin only where it found one. In a bond or a structure the slab's atoms are marked (s) and the layer's (l), and z is from the slab's highest atom under the layer alone. Atoms count as bonded within 1.22 times the sum of their covalent radii plus 0.1 Å, and hollows of different stacking aren't told apart. Wavenumbers are with the slab held still, so by the reduced mass the stretch of a bond to one of its atoms is too low, by up to about half where that atom is much the lighter. The layer is held still too, so the stretch of a heavy atom's bond to one of its light atoms can be several times too low. The layer's copies are spectators, and whatever the equation names is added to them. Every structure has that same count, which stay whole on the slab but are arranged anew, and its energy is taken against the layer alone, as its own search arranged it, which needn't be the lowest way. What is added can squeeze the spectators into the rest of a small cell, which can cost more than on a wide face at this coverage. Only a metal atom that is added, bare or in a complex, may bond to spectators, and not if one of its ligands is their like. Any other bond to one counts as another species, and so as another step. Whether such a layer would form, or last at a process's temperature, isn't tested here. Each reactant and product is at its lowest found, in a cell of its own with the whole layer. But Ru(PhEt)(chd)* was sought by landing the free molecule, so a lower form may lie behind a barrier. A path may pass through such a form, and the values still count from the given one.", "the_layer_alone_in_rev-vdW-DF2": {"copies_by_their_bonds": {"O to 3 Ru": 12}}, "search": "The learned potential PET-MAD began 18 scans and 40 guesses with the bonds half made, tried tops in 64 further arrangements of the spectators, and refined the lowest. DFT tried 3 of its lowest paths, and a lower one may exist. Moves between sites, of the spectators too, are taken to be faster than the step.", "known_errors": ["Against 15 barriers of small molecules on Ru, Rh, Ir and NiAl, derived from measurements (three are those of functionals that match molecular beams, one of them RPBE), the mean absolute error was 0.41 eV (46% of the mean size) in rev-vdW-DF2, 0.50 (55%) in r²SCAN+rVV10, 0.35 (39%) in optB88-vdW and 0.16 (18%) in RPBE. On average rev-vdW-DF2 put the 7 from the gas 0.56 eV (77%) too low, the 5 splittings on the surface 0.29 eV (31%) too low and the 3 recombinations 0.28 eV (22%) too high. In rev-vdW-DF2, 29 differences between them of over 0.2 eV (0.87 on average) were 58% off, and 86% had the right sign. So rev-vdW-DF2 missed our pass mark (0.2 eV and 25%, with differences under 50% off and 85% right in sign). RPBE met it. Trends between faces are barely tested. No measured case had a halogen, a precursor or a large ligand, or was on Mo or a silicide.", "In all 26 whole reactions that were checked against tabulated enthalpies (of metal halides, carbonyls and RuO₄), all four methods put the way from the gaseous precursor to the film too far uphill, by a mean 1.6 to 1.9 eV a molecule (47% to 57% of the mean size). Their spread doesn't show this error, and how it's shared among the steps is unknown.", "That check is of clean faces. Among spectators only two values were checked, water's binding among O on Ru and CO's barrier to burning among O on Rh (with 0.44 of a layer, against the measured 0.5), and the mean absolute error was 0.18 eV (20% of the mean size) in rev-vdW-DF2, 0.33 (37%) in r²SCAN+rVV10, 0.18 (21%) in optB88-vdW and 0.27 (30%) in RPBE. These are too few for a pass.", "A lower arrangement may exist. A fragment that is no step's reactant has seldom had such a start.", "Of 161 random states and tops on covered faces, a search twice as long from another seed found one lower by over 0.1 eV for 29 (18%), by 1.12 eV at most, and only a higher one for 25. It found one for 1 of the 2 that had none.", "In 14 random cases with no spin in the narrower cells, VASP's r²SCAN+rVV10 gave the saddles' heights over their two ends within 0.008 eV of this program's on average (1.0% of their mean size), and 0.04 eV at worst."], "outcome": "The top is a saddle that was converged on DFT's forces, with a negative curvature along its mode. DFT relaxations from its two sides gave the structures before and after it. Those could stop at 0.05 eV/Å, so either may be a shelf and no true minimum.", "top_above_the_reactants_eV": {"covered": {"rev-vdW-DF2": 0.45, "r²SCAN+rVV10": 0.57, "optB88-vdW": 0.22, "RPBE": -0.24, "range": "0.81 eV, 219% of their mean size (0.35 eV without RPBE)"}, "clean": {"r²SCAN+rVV10": 1.34, "optB88-vdW": 1.04, "RPBE": 0.51}}, "top_above_the_free_molecule_eV": {"covered": {"rev-vdW-DF2": -1.07, "r²SCAN+rVV10": -1.36, "optB88-vdW": -1.27, "RPBE": 0.7, "range": "2.06 eV, 187% of their mean size (0.29 eV without RPBE)", "signs": "differ, but only by RPBE's"}, "clean": {"r²SCAN+rVV10": -1.05, "optB88-vdW": -0.81, "RPBE": 0.9}}, "rise_of_the_top_from_the_clean_face_eV": {"optB88-vdW": -0.46, "RPBE": -0.2, "signs": "agree"}, "rates": {"about": "By transition-state theory, at kT/h over the highest in free energy of the top and the two sides, with no tunnelling, diffusion or count of equivalent paths. Where two fragments meet, a constant is per site, and is to be multiplied by both coverages. The adsorbate's atoms vibrate harmonically on a rigid slab, with imaginary modes and those under 50 cm⁻¹ raised to that, which understates the entropy of what is loosely bound. They leave out the layer's own vibrations and the entropy of its arrangements. The products apart have no energy here, so no rise to them is counted.", "°C": [200, 300, 400], "forward": {"rev-vdW-DF2_zero_point_change_to_the_top_eV": -0.06, "rev-vdW-DF2_prefactor_over_the_top_at_300_°C_per_s": "1.9e+13", "log10_rate_constant_per_s": {"rev-vdW-DF2": [9.1, 9.9, 10.4], "r²SCAN+rVV10": [7.8, 8.8, 9.5], "optB88-vdW": [11.5, 11.8, 12.1], "RPBE": [13.0, 13.1, 13.1], "range": [5.2, 4.3, 3.6], "range_without_RPBE": [3.7, 3.0, 2.6]}}, "from_the_gas": {"about": "Of an ideal gas that is trapped at every collision, and then either leaves or takes this step, on 15 sites a nm². It assumes a free way to where the path begins, which may be a ready hole in the layer, so the real chance may be orders of magnitude lower.", "collisions_per_site_and_s_at_10_Pa": [4800.0, 4300.0, 4000.0], "log10_chance_per_collision_if_the_way_in_is_free": {"rev-vdW-DF2": [0.0, 0.0, 0.0], "r²SCAN+rVV10": [0.0, 0.0, 0.0], "optB88-vdW": [0.0, 0.0, 0.0], "RPBE": [-15.7, -13.8, -12.4], "range": [15.7, 13.8, 12.4], "range_without_RPBE": [0.0, 0.0, 0.0]}}}, "in_rev-vdW-DF2": {"apart": {"Ru(PhEt)(chd)*": "C to 1 Ru (×3)"}, "along_the_path": {"before": {"eV_against_the_top_on_the_structures_mesh": -0.19, "parting_C26–H28_Å": 1.14, "bonded": "no bond to the slab"}, "top": {"eV_against_the_top_on_the_structures_mesh": 0.0, "parting_C26–H28_Å": 1.51, "bonded": "H to 1 Ru"}, "after": {"eV_against_the_top_on_the_structures_mesh": -0.74, "parting_C26–H28_Å": 3.04, "bonded": "H to 3 Ru"}}, "at_the_top": {"bonds_to_the_slab_Å": {"H28–Ru(s)": [1.72]}, "own_bonds_Å": {"C2–C6": 1.52, "Ru1–C9": 2.27, "C6–C9": 1.51, "Ru1–C10": 2.22, "C9–C10": 1.43, "Ru1–C12": 2.21, "C10–C12": 1.42, "Ru1–C14": 2.23, "C12–C14": 1.43, "Ru1–C16": 2.23, "C14–C16": 1.42, "Ru1–C18": 2.22, "C9–C18": 1.43, "C16–C18": 1.42, "Ru1–C20": 2.17, "Ru1–C22": 2.17, "C20–C22": 1.43, "Ru1–C24": 2.15, "C22–C24": 1.43, "C24–C26": 1.43, "C26–C29": 1.52, "Ru1–C32": 2.22, "C20–C32": 1.43, "C29–C32": 1.51}, "bader_charge_e": 0.64, "bader_charges_e": {"Ru1": 0.67, "C2": 0.03, "C6": 0.06, "C9": -0.04, "C10": -0.08, "C12": -0.08, "C14": -0.08, "C16": -0.07, "C18": -0.09, "C20": -0.09, "C22": -0.08, "C24": -0.14, "C26": -0.05, "C29": 0.08, "C32": -0.1}, "work_function_eV": {"the_layer_alone": 6.06, "with_it": 3.89}, "wavenumbers_cm-1": "692i 32 37 44 52 58 75 81 96 124 140 173 212 240 261 266 304 337 350 361 404 417 424 470 493 522 534 554 595 609 631 746 750 758 783 816 839 868 872 888 902 910 922 930 945 954 965 984 996 1007 1016 1019 1046 1059 1070 1075 1108 1121 1131 1136 1170 1185 1250 1271 1278 1281 1326 1334 1360 1368 1371 1391 1405 1406 1423 1439 1440 1443 1452 1477 1485 1499 2789 2897 2918 2938 2942 3000 3008 3023 3058 3066 3079 3081 3087 3095 3103 3108 3109", "to_the_nearest_spectators_Å": ["H23–O(l) 2.32", "H19–O(l) 2.44", "H28–O(l) 2.45"]}}, "notes": ["Where a top lies below the reactants or the products, the barrier is only the rise to the higher of those.", "In RPBE the reactant lies above the free molecule at this structure, so barriers and rates from that state mean little there."], "doubts": ["The barrier to getting through the layer from the gas has no estimate here, and may be what limits this step."], "run_times": ["a search for a fragment's layers with the learned potential PET-MAD (137 atoms): 3,325 s on 16 vCPUs (AMD EPYC).", "anneals by molecular dynamics, and relaxations with a learned potential, and not DFT (112 atoms): 113 s on one shared H100.", "relaxations with a learned potential, and not DFT (112 atoms): 1 s on one shared H100.", "rev-vdW-DF2 relaxation of a slab in our DFT code, 4 runs (112 atoms): 83 to 99 s each on 16 vCPUs (AMD EPYC).", "rev-vdW-DF2 single point on a slab in our DFT code, with a search for lower electronic states, 3 runs (112 atoms): 66 to 700 s each on 16 vCPUs (AMD EPYC).", "a search for a fragment's poses with the learned potential PET-MAD (133 atoms): 677 s on 16 vCPUs (AMD EPYC).", "a search for a step's saddles with the learned potential PET-MAD, 2 runs (133 to 145 atoms): 2,397 to 2,808 s each on 16 vCPUs (AMD EPYC).", "a search for a fragment's poses among spectators with the learned potential PET-MAD (145 atoms): 494 s on 16 vCPUs (AMD EPYC).", "rev-vdW-DF2 search for a saddle and its ends in our DFT code, with the learned potential PET-MAD choosing the steps (145 atoms): 12,952 s on 16 vCPUs (Intel Xeon).", "r²SCAN+rVV10 single point on a slab in our DFT code, with a search for lower electronic states, 2 runs (112 to 145 atoms): 411 to 558 s each on 16 vCPUs (AMD EPYC, Intel Xeon).", "optB88-vdW single point on a slab in our DFT code, with a search for lower electronic states, 2 runs (112 to 145 atoms): 93 to 193 s each on 16 vCPUs (AMD EPYC).", "RPBE single point on a slab in our DFT code, with a search for lower electronic states, 2 runs (112 to 145 atoms): 111 to 431 s each on 16 vCPUs (AMD EPYC, Intel Xeon).", "a run of our DFT code that needed more memory (145 atoms): 824 s on 16 vCPUs (Intel Xeon).", "rev-vdW-DF2 single point on a slab in our DFT code, with a search for lower electronic states (145 atoms): 796 s on 32 vCPUs (AMD EPYC).", "rev-vdW-DF2 force constants of an adsorbate by finite differences in our DFT code, 6 runs (145 atoms): 1,307 to 3,508 s each on 16 vCPUs (AMD EPYC, Intel Xeon)."]}